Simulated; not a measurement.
{"reaction": "SbH2Cl → SbH2 + Cl", "what": "Loss of Cl from chlorodihydridoantimony as a radical, in the gas", "about": "Each species is calculated as one uncharged molecule in vacuum, in its lowest form found, whatever its form in a real solid, liquid or vapour. Molecules are chosen to fill series, and some have never been made.", "series": ["Loss of Cl from MH2Cl as a radical, in the gas", "Loss of X from SbH2X as a radical, in the gas", "Loss of Cl from SbClZ2 as a radical, in the gas"], "method": {"program": "The DFT code, in Gaussian basis sets, with all electrons and scalar relativity (X2C).", "structures": "Shapes, conformers and spins were searched with the learned potential OrbMol-v2. The lowest few of each spin were then relaxed in PBE0-D3(BJ), which also gave the harmonic vibrations. That used x2c-TZVPPall on C and H, and the energies' basis on other atoms.", "energies": "Single points on those structures, each with a search for lower electronic states, in x2c-TZVPPall (quadruple zeta from K on) with added diffuse functions, and with no counterpoise correction. Open shells are unrestricted, and so is a singlet where that lowers it. Each species has the spin that is lowest in ωB97M-V, which is the main method. ωB97M(2) is a double hybrid.", "CCSD(T)": "On restricted Hartree–Fock orbitals, in x2c-TZVPPall, plus MP2's change on going to x2c-QZVPPall with added diffuse functions. Hf to Hg instead have cc-pwCVTZ-PP and cc-pwCVQZ-PP, with core potentials. The valence is correlated, with any shells just under it, and the rest is frozen. It isn't extrapolated to a complete basis.", "thermal_terms": "An ideal gas at 1 bar, of rigid rotors with PBE0-D3(BJ)'s unscaled harmonic vibrations. The entropy of modes under about 100 cm⁻¹ is damped by Grimme's formula. Only one conformer counts, so entropies and free energies of floppy molecules are rough. All the methods share these terms, and the spin–orbit shift.", "charges_and_bond_orders": "Intrinsic charges and spin populations come from the DFT code's own form of intrinsic atomic orbitals, and bond orders are Wiberg–Mayer indices in similar orbitals.", "spin_orbit_coupling": "Its shift is that of self-consistent two-component PBE0, in a triple-zeta basis with spin–orbit core potentials on heavy atoms. A light degenerate radical has its first-order lowering instead, and a free F, Cl or Br atom has its hydride's shift plus that lowering (an atom's from the DFT code's built-in PBE atom)."}, "check_against_measurements": "On 36 measured main-group bond enthalpies (nearly all to H, halogens or alkyls, and none of them to Ga or In), ωB97M-V is off by a mean of 10 kJ/mol (3.1%), and passes the marks that were set beforehand. Its changes between like molecules are 18% off, and 40 of the 40 clear ones have the right sign. The other methods' mean errors are PBE0-D3(BJ) 4.7% on 39, r²SCAN-D4 5.4% on 39, ωB97M(2) 3.3%, CCSD(T) 3.3% on 38. Cases that the two ωB97M functionals were probably fitted to don't count for those.", "check_of_the_search": "Of 139 random reactions that were searched again, with 2.5 times the effort and other random starts, 0 of 263 species and 2 of 32 saddles came out over 4 kJ/mol lower. The largest fall in a barrier was 41 kJ/mol (13%). The reaction enthalpies moved by a mean of 0.1 kJ/mol (0.04%). That leaves out 1 whose repeat hadn't ended.", "products_less_reactants": {"enthalpy_at_298_K_kJ_per_mol": {"ωB97M-V": 316.2, "PBE0-D3(BJ)": 317.3, "r²SCAN-D4": 315.7, "ωB97M(2)": 315.3, "CCSD(T)": 307.1}, "agreement": "The 5 values agree on its sign. They span 10 kJ/mol, or 3% of ωB97M-V's.", "its_parts_kJ_per_mol": {"ωB97M-V electronic energy": 325.7, "spin–orbit shift": -4.5, "PBE0-D3(BJ) zero-point energy": -9.6, "heating to 298 K": 4.6}, "PBE0-D3(BJ)_entropy_at_298_K_J_per_mol_K": 121, "ωB97M-V_Gibbs_energy_at_1_bar_kJ_per_mol": {"298 K": 280, "500 K": 256, "700 K": 231}, "D3(BJ)_dispersion's_part_of_PBE0's_value_kJ_per_mol": 4.4}, "the_broken_bond_in_PBE0-D3(BJ)": {"ligand": "Cl", "distances_Å": {"Sb–Cl": 2.357}, "bond_order": 0.85, "relaxed_force_constant_N_per_m": 213, "ligand's_intrinsic_charge_e": -0.39, "ligand's_Bader_charge_e": -0.56, "electronic_energy_to_part_the_unrelaxed_fragments_kJ_per_mol": 326, "their_relaxation_afterwards_kJ_per_mol": {"the rest": 0, "the ligand": 0}}, "ceilings_on_the_rate": {"method": "A rough ceiling, as no path was searched: the equilibrium constant, times the rate at which the two products would rejoin if every collision of hard spheres 5 Å across did so, and at most kT/h. A barrier to rejoining, a change of spin or the need to line up makes the real rate lower, perhaps by powers of ten. It's the forward rate alone, in the high-pressure limit, so a small molecule at a reactor's pressure can be far slower, and a surface far faster. The rates aren't checked against measurements, and an error of 10 kJ/mol changes one 8-fold at 300 °C. The methods share their entropies, whose error can be tenfold too, and isn't in the spread.", "200 °C": {"log10_of_the_rate_per_s": {"ωB97M-V": -18.7, "PBE0-D3(BJ)": -18.8, "r²SCAN-D4": -18.7, "ωB97M(2)": -18.6, "CCSD(T)": -17.7}, "spread_across_methods_in_powers_of_ten": 1.1, "in_ωB97M-V": {"set_by": "the products' parting", "ΔH_kJ_per_mol": 317, "log10_of_the_prefactor_of_exp(−ΔH/RT)_per_s": 16.3}}, "300 °C": {"log10_of_the_rate_per_s": {"ωB97M-V": -12.6, "PBE0-D3(BJ)": -12.7, "r²SCAN-D4": -12.6, "ωB97M(2)": -12.6, "CCSD(T)": -11.8}, "spread_across_methods_in_powers_of_ten": 0.9, "in_ωB97M-V": {"set_by": "the products' parting", "ΔH_kJ_per_mol": 317, "log10_of_the_prefactor_of_exp(−ΔH/RT)_per_s": 16.3}}, "400 °C": {"log10_of_the_rate_per_s": {"ωB97M-V": -8.4, "PBE0-D3(BJ)": -8.5, "r²SCAN-D4": -8.3, "ωB97M(2)": -8.3, "CCSD(T)": -7.7}, "spread_across_methods_in_powers_of_ten": 0.8, "in_ωB97M-V": {"set_by": "the products' parting", "ΔH_kJ_per_mol": 317, "log10_of_the_prefactor_of_exp(−ΔH/RT)_per_s": 16.2}}}, "species": [{"species": "SbH2Cl", "name": "chlorodihydridoantimony", "formula": "H2ClSb", "spin": "singlet", "starts_relaxed": {"by the learned potential": 16, "by DFT, until clearly higher": 3}, "in_PBE0-D3(BJ)": {"bonds_to_the_centre": [{"ligand": "H", "count": 2, "distances_Å": {"Sb–H": 1.713}, "bond_order": 0.96, "relaxed_force_constant_N_per_m": 224, "ligand's_intrinsic_charge_e": -0.09}, {"ligand": "Cl", "count": 1, "distances_Å": {"Sb–Cl": 2.357}, "bond_order": 0.85, "relaxed_force_constant_N_per_m": 213, "ligand's_intrinsic_charge_e": -0.39}], "angles_degrees": {"Cl–Sb–H": [94], "H–Sb–H": [90]}, "centre's_charge_e": {"intrinsic": 0.58, "Bader": 1.2}, "dipole_moment_D": 2.35, "highest_filled_level_eV": -7.71, "orbital_gap_eV": 5.91, "zero_point_energy_kJ_per_mol": 38.0, "entropy_at_298_K_J_per_mol_K": 279, "strongest_harmonic_infrared_bands_[cm⁻¹,km/mol]": [[363, 46], [613, 1], [635, 28], [836, 30], [1954, 302]], "atoms_Å": "Sb 0.000 0.000 0.000; H 0.027 -1.447 -0.917; H -1.708 0.056 -0.115; Cl 0.350 1.401 -1.863"}}, {"species": "SbH2", "name": "antimony dihydride", "formula": "H2Sb", "spin": "doublet", "⟨S²⟩_in_ωB97M-V": 0.754, "starts_relaxed": {"by the learned potential": 8, "by DFT, until clearly higher": 3}, "in_PBE0-D3(BJ)": {"bonds_to_the_centre": [{"ligand": "H", "count": 2, "distances_Å": {"Sb–H": 1.712}, "bond_order": 0.99, "relaxed_force_constant_N_per_m": 225, "ligand's_intrinsic_charge_e": -0.09}], "angles_degrees": {"H–Sb–H": [90]}, "centre's_charge_e": {"intrinsic": 0.17, "Bader": 0.66}, "centre's_intrinsic_spin_population": 1.05, "dipole_moment_D": 0.24, "highest_filled_level_eV": -6.38, "orbital_gap_eV": 3.27, "zero_point_energy_kJ_per_mol": 28.4, "entropy_at_298_K_J_per_mol_K": 235, "strongest_harmonic_infrared_bands_[cm⁻¹,km/mol]": [[839, 34], [1955, 329]], "atoms_Å": "Sb 0.000 0.000 0.000; H -0.379 -0.362 1.630; H 1.387 -0.999 0.090"}}, {"species": "Cl", "name": "chlorine atom", "formula": "Cl", "smiles": "[Cl]", "spin": "doublet", "⟨S²⟩_in_ωB97M-V": 0.752}], "run_times": ["search over shapes, conformers and spins, with the learned potential OrbMol-v2, 2 runs (3 to 4 atoms): 12 to 14 s each on 4 vCPUs (AMD EPYC, Intel Xeon).", "PBE0-D3(BJ) relaxations and vibrations, in the DFT code, 3 runs (1 to 4 atoms): 5 to 130 s each on 4 vCPUs (AMD EPYC, Intel Xeon).", "single points in four functionals, with PBE0's charges and bond orders, in the DFT code, 3 runs (1 to 4 atoms): 7 to 37 s each on 4 vCPUs (AMD EPYC, Intel Xeon).", "PBE0 single points without and with spin–orbit coupling, in the DFT code, 3 runs (2 to 4 atoms): 3 to 7 s each on 4 vCPUs (AMD EPYC).", "CCSD(T) in a triple-zeta basis, and MP2 in a quadruple-zeta one, in the DFT code, 3 runs (1 to 4 atoms): 4 to 15 s each on 4 vCPUs (AMD EPYC).", "PBE0-D3(BJ) single points of the two unrelaxed fragments, in the DFT code (3 atoms): 8 s on 4 vCPUs (AMD EPYC)."]}